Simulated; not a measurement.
{"formula": "TlAgMnCl4", "space_group": "P2_1/m", "property": "magnetic ground state among collinear orders", "method": {"name": "r²SCAN+U+rVV10 (U = 1.7 eV on Mn)", "program": "dft", "known_error": "On oxides and halides with a U in our tests, it told rightly whether a magnet has a net moment or is an antiferromagnet in 158 of 184, missed measured ordered moments by 0.3 μB on average, and gave an order to 10 of 11 that really have none. Its competing phases and elements may have used any of our builds. Put on one zero, their energies agreed within 0.13 meV per atom in nine of ten, but about one magnetic run in fifty ended in another state."}, "notes": ["The moments are spins alone, and a site's is that within a sphere whose radius is about 0.4 of its atom's shortest bond.", "A label such as Cl2 counts that element's sites, in the structure's order.", "The values with spin–orbit coupling rest on a further run, with no atom moved and the spins started along c. All the others leave it out.", "In our tests on five chlorides and bromides, the gap in r²SCAN with a U was up to 1.5 eV too narrow.", "With spin–orbit coupling a gap in r²SCAN+U+rVV10 is usually too narrow, so it needn't be nearer the real one than the gap without."], "caution": "Some of these results are doubtful; see the notes after them.", "structure": {"cell": {"a": 6.274, "b": 6.907, "c": 8.634, "beta": 105.35}, "sites": [["Tl", "2e", 0.2287, 0.25, 0.0488], ["Ag", "2e", 0.1837, 0.25, 0.5316], ["Mn", "2e", 0.7643, 0.25, 0.6717], ["Cl", "2e", 0.5177, 0.25, 0.4149], ["Cl", "2e", 0.6332, 0.25, 0.9017], ["Cl", "4f", 0.0378, -0.0016, 0.7175]], "relaxed_in": "r²SCAN+U+rVV10 (U = 1.7 eV on Mn)", "starting_structure": "a calculated one from the Alexandria database"}, "values": {"magnetic_order": "antiferromagnetic", "kind_of_order_is_decided_in_this_method": true, "net_moment_μB_per_formula_unit": 0.0, "site_moments_μB": {"Mn": [4.3, -4.3], "Cl2": [0.04, -0.04], "Cl3": [0.04, -0.04]}, "with_spin_orbit": {"sizes_of_spin_moments_μB": {"Mn": 4.3}}, "without_it_on_the_same_k_points": {"sizes_of_spin_moments_μB": {"Mn": 4.3}}, "list_of_orders": [{"order": "the ground state's order (spins opposed in all of the Mn–Mn pairs at 5.15 Å, all at 5.84 Å, none at 6.27 Å and all at 6.63 Å)", "energy_meV_per_magnetic_atom": -2.0}, {"order": "spins opposed in all of the Mn–Mn pairs at 5.15 Å, none at 5.84 Å, all at 6.27 Å and all at 6.63 Å", "energy_meV_per_magnetic_atom": -1.8}, {"order": "spins opposed in all of the Mn–Mn pairs at 5.15 Å, all at 5.84 Å, none at 6.27 Å and none at 6.63 Å", "energy_meV_per_magnetic_atom": -1.5}, {"order": "spins opposed in half of the Mn–Mn pairs at 5.15 Å, half at 5.84 Å, none at 6.27 Å and half at 6.63 Å", "energy_meV_per_magnetic_atom": -1.3}, {"order": "parallel spins", "energy_meV_per_magnetic_atom": 0}]}, "ground_state": {"method": "r²SCAN+U+rVV10", "program": "dft", "energy_above_hull_meV_per_atom": 79}, "notes_on_the_results": {"notes": ["By their coarse meshes of k-points, the list's energies can be several meV off.", "Spins are opposed in all of the Mn–Mn pairs at 5.15 Å and in all at 5.84 Å. The spins form alternating (010) layers, 3.5 Å apart.", "This is the lowest state found from ten collinear starts. The list's distances and energies, per Mn, are from rougher runs with fewer k-points, on the structure relaxed from parallel spins. With the full k-points, and relaxed only where that promised a gain, this state lies 2.0 meV per Mn below parallel spins. Relaxing this order promised next to no gain, so its structure is the one to which the parallel start relaxed. The list leaves out further states, from −1.2 up."]}}